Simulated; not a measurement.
{"formula": "Dy3SbO3", "space_group": "C2/m", "property": "Mössbauer parameters", "of": {"nucleus": "121Sb"}, "method": {"name": "r²SCAN", "program": "our DFT code", "known_error": "In our tests its isomer shifts missed 16 measured ones by 0.5 mm/s on average, and its quadrupole couplings missed 83 measured ones of various elements, three of them Sb's, by 10% in the median."}, "notes": ["The parameters are for atoms at rest. Velocities are for the γ ray of 37.13 keV. The coupling is eQVzz, for the ground level's tabulated quadrupole moment Q of −543 mb (Stone, IAEA, INDC(NDS)-0833, 2021).", "The isomer shift is against InSb, from the density at the nucleus by a straight line that is fitted to the measured shifts of 16 sites. In our tests that line put InSb itself at +0.47 mm/s, and not at zero. How well it ranks similar crystals hasn't been tested. Any hyperfine field from the 4f moments of Dy is left out.", "Spin–orbit coupling is left out, which can move the gradients at and beside Sb. In our tests it moved some heavy elements' by next to nothing, and Bi's in Bi₂Se₃ by over half.", "The remaining notes are on the crystal's structure and ground state.", "Dy is calculated as trivalent, with its 4f electrons held in the core, so their moment and levels are left out. Its PAW file is pslibrary's, regenerated with an added f projector that was set by agreement with VASP.", "The ground state's values with spin–orbit coupling are our DFT code's without it, plus the changes that VASP finds in r²SCAN, since our DFT code can't add it with our PAW files that hold 4f electrons in the core."], "structure": {"cell": {"a": 13.045, "b": 3.853, "c": 11.672, "beta": 118.55}, "sites": [["Dy", "4i", 0.1203, 0, 0.4414], ["Dy", "4i", 0.129, 0, 0.9001], ["Dy", "4i", 0.3442, 0, 0.7934], ["Sb", "4i", 0.3802, 0, 0.3189], ["O", "4i", 0.063, 0, 0.195], ["O", "4i", 0.3106, 0, 0.5908], ["O", "4i", 0.3376, 0, 0.9865]], "relaxed_in": "r²SCAN", "starting_structure": "a calculated one from the Materials Project"}, "values": {"sites": {"Sb": {"isomer_shift_mm_per_s": 1.46, "quadrupole_coupling_mm_per_s": -1.68, "Vzz_1e21_V_per_m2": 3.83, "asymmetry": 0.33, "Vzz_axis": "at 60° to its shortest bond (to Dy)"}}}, "ground_state": {"method": "r²SCAN", "program": "our DFT code", "energy_above_hull_meV_per_atom": 34, "magnetic_order_without_4f_moments": "none"}, "notes_on_the_results": {"notes": ["By Löwdin's projections, Sb's valence shell holds 1.55 s and 4.09 p electrons, of which the p orbital along the axis of Vzz holds 1.36 electrons, and the two across it 1.36 each on average. These counts move charge from anions to cations, so they compare only between sites with like neighbours, and to about 0.03 electron. In our tests an imbalance of under 0.2 electron followed the gradient poorly. In a few test crystals an s electron was worth about −19 mm/s of shift, and a p electron +1.", "The remaining notes are on the crystal's structure and ground state.", "At its size, the gap in r²SCAN is typically 20 to 40% too narrow, by our tests, and can be under half the real one."]}, "run_times": {"this_property": ["Our DFT code, r²SCAN single point with electric field gradients (14 atoms, 160 k-points): 21 s on 4 vCPUs (AMD EPYC).", "Our DFT code, r²SCAN single point (14 atoms, 160 k-points): 33 s on 4 vCPUs (AMD EPYC).", "Together these used 3.6 vCPU-minutes."]}}